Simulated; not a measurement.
{"formula": "SrPtP", "space_group": "P-6m2", "property": "Bader charges", "method": {"name": "r²SCAN, with Bader's analysis of the density", "program": "our DFT code", "known_error": "In our tests on over 100 crystals, our DFT code's and VASP's mean charges of an element differed by 0.01 e in the median, and by about 0.3 e at most, in perchlorates, where our DFT code's match a calculation with all the electrons."}, "notes": ["A Bader charge is not an oxidation state: in a salt it's usually smaller, and in an alloy it also counts how the atoms share the space.", "Our own script averages the atoms' charges, and gives any maximum of the density on a bond between two like atoms of a non-metal or metalloid to those atoms.", "Electrons between the atoms, as in an electride, count as an atom's unless the density has a maximum there.", "The values leave out spin–orbit coupling."], "values": {"mean_charges_e": {"Sr": 1.45, "Pt": -0.88, "P": -0.57}, "mean_basin_volumes_Å3": {"Sr": 18.2, "Pt": 26.1, "P": 21.8}}, "structure": {"cell": {"a": 4.095, "c": 4.544}, "sites": [["Sr", "1a", 0, 0, 0], ["Pt", "1d", "1/3", "2/3", 0.5], ["P", "1f", "2/3", "1/3", 0.5]], "relaxed_in": "r²SCAN", "starting_structure": "a calculated one from the Materials Project"}, "ground_state": {"method": "r²SCAN", "program": "our DFT code", "energy_above_hull_meV_per_atom": 16, "magnetic_order": "none"}, "notes_on_the_results": {"notes": ["The remaining notes are on the crystal's structure and ground state.", "The crystal lies 16 meV per atom above another structure of this formula, one built by analogy with a form of BaPtP, in space group P2_13."]}, "run_times": {"this_property": ["Our DFT code, r²SCAN single point with Bader charges (3 atoms, 3,840 k-points): 16 s on 4 vCPUs (AMD EPYC)."]}}